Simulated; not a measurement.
{"formula": "MgHf3Fe8", "space_group": "R3m", "property": "plasma frequency and Fermi velocity", "method": {"name": "r²SCAN", "program": "The DFT code and BoltzTraP2 26.3.1", "known_error": "In our tests on 28 metals, its plasma frequencies missed the measured ones by 13% in the median and were mostly too high, most of all in the magnets Fe and FeSn, at 1.7 and 2.6 times the measured."}, "notes": ["BoltzTraP2 interpolated the bands from 826 irreducible k-points. The sums over the Fermi surface are at 300 K, without spin–orbit coupling. The plasma frequency is Drude's, unscreened. All electrons are taken to have one mean free path λ, which isn't calculated. Correlations that make electrons heavier are left out.", "These are the figures of the magnetic order that is given, and can change much with that order.", "The remaining notes are on the crystal's structure and ground state.", "r²SCAN puts the magnetic metals Cr, Fe and Co too low in energy beside many of their compounds, so one that has been made can seem unstable, most of all where that element is among its competing phases.", "r²SCAN can give a metal moments that are too large, or that the real one lacks, and can choose the wrong order."], "structure": {"cell": {"a": 4.947, "c": 24.242}, "sites": [["Mg", "3a", 0, 0, 0], ["Hf", "3a", 0, 0, 0.1234], ["Hf", "3a", 0, 0, 0.5008], ["Hf", "3a", 0, 0, 0.6273], ["Fe", "3a", 0, 0, 0.3134], ["Fe", "3a", 0, 0, 0.8135], ["Fe", "9b", 0.1658, 0.8342, 0.3969], ["Fe", "9b", 0.167, 0.833, 0.8964]], "relaxed_in": "r²SCAN", "starting_structure": "a calculated one from the Alexandria database"}, "values": {"plasma_frequency_eV": 2.76, "rms_fermi_velocity_1e5_m_per_s": 2.59, "resistivity_times_mean_free_path_1e-16_ohm_m2": 20.8, "lowest_plasma_frequency_eV": 2.33, "highest_plasma_frequency_eV": 2.95, "resistivity_times_mean_free_path_along_best_axis_1e-16_ohm_m2": 18.6, "resistivity_times_mean_free_path_along_worst_axis_1e-16_ohm_m2": 27.5, "spin_polarisation_of_current_percent": 50}, "ground_state": {"method": "r²SCAN", "program": "dft", "energy_above_hull_meV_per_atom": 43, "magnetic_order": "ferrimagnetic"}, "notes_on_the_results": {"notes": ["The plasma frequency is 2.95 eV in the ab plane and 2.33 along c, with a root mean square of 2.76.", "The resistivity times λ is 18.6 × 10⁻¹⁶ Ω m² in the ab plane and 27.5 along c, with a harmonic mean of 20.8.", "The mean plasma frequency is 2.39 eV for the majority spin and 1.38 eV for the minority spin, which add in squares. In these sums the two spins have 0.23 and 0.39 states per eV and atom, with root-mean-square velocities of 3.71 and 1.63 × 10⁵ m/s. With one relaxation time, the current's spin polarisation is 50%, in favour of the majority spin."]}, "run_times": {"this_property": ["r²SCAN single point with band energies, 8 runs (12 atoms, 512 k-points, spin-polarised): from 50 s (bands at 58 k-points) to 96 s (bands at 320 k-points) on 16 vCPUs (AMD EPYC), summing to 10 min.", "BoltzTraP2, band interpolation and Boltzmann transport, 4 runs (12 atoms, 17 bands): from 6 s (132 irreducible k-points) to 9 s (826 irreducible k-points) on 4 vCPUs (AMD EPYC), summing to 29 s.", "Together these used 2.8 vCPU-hours."]}}